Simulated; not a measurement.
{"formula": "LaFe4Sb12", "space_group": "Im-3", "property": "surface energy and work function", "of": {"face": "(1 0 0)", "terminations": ["4 Sb, with 4 Fe at 0.80 Å beneath it as cut", "LaSb4, with 4 Sb at 1.49 Å beneath it as cut"]}, "method": {"name": "r²SCAN on a slab", "program": "dft"}, "notes": ["The slab's two sides differ, so its energy and stress are their means, and any pair of numbers is in the order of the terminations.", "The slab is bare and stoichiometric. A learned potential (PET-OMat) chose its cut and starting positions, from which r²SCAN relaxed it, with its middle held.", "The values leave out spin–orbit coupling.", "The remaining notes are on the crystal's structure and ground state.", "r²SCAN puts the magnetic metals Cr, Fe and Co too low in energy beside many of their compounds, so one that has been made can seem unstable, most of all where that element is among its competing phases.", "r²SCAN can give a metal moments that are too large, or that the real one lacks, and can choose the wrong order."], "caution": "Some of these results are doubtful; see the notes after them.", "values": {"mean_surface_energy_J_per_m2": null, "work_function_eV": null}, "structure": {"cell": {"a": 9.173}, "sites": [["La", "2a", 0, 0, 0], ["Fe", "8c", 0.25, 0.25, 0.25], ["Sb", "24g", 0, 0.1614, 0.3364]], "relaxed_in": "r²SCAN", "starting_structure": "a calculated one from the Materials Project", "slab": {"atoms": 68, "thickness_A": 18.3, "surface_cell": {"a": 9.17, "b": 9.17, "gamma": 90.0}}}, "ground_state": {"method": "r²SCAN", "program": "dft", "energy_above_hull_meV_per_atom": 46, "magnetic_order": "antiferromagnetic"}, "notes_on_the_results": {"notes": ["Those differ slightly, which adds to the error of any difference between the runs, and can by itself fail a check.", "The slab, or the cell that it's set against, may not have kept the crystal's state of spins and orbitals. So its figures are unreliable, and none is given as a value.", "The cut breaks 4.8 Fe–Sb (2.56 Å), 4.8 La–Sb (3.42 Å) and 4.8 Sb–Sb (2.96 to 3.00 Å) bonds per nm², for the two new faces together."], "on_the_method": {"known_error": "None applies, since it gives no value."}}, "run_times": {"this_property": ["The learned potential PET-OMat, first guess at the structure, which DFT may not use (34 atoms): 11 s on 4 vCPUs (AMD EPYC).", "The learned potential PET-OMat, screening and relaxations of candidate slabs, 3 runs (at most 96 atoms): from 84 s (1 face) to 2.1 min (3 faces) on 16 vCPUs (AMD EPYC), summing to 5.2 min.", "r²SCAN relaxation in a fixed cell, 4 runs (68 atoms, spin-polarised, cell with vacuum): from 10 min (16 k-points, 6 steps) to 49 min (9 k-points, 29 steps) on 16 vCPUs (Intel Xeon), summing to 2.0 h.", "r²SCAN single point, 5 runs (spin-polarised): from 3.2 min (34 atoms, 288 k-points) to 34 min (68 atoms, 25 k-points, cell with vacuum) on 16 vCPUs, summing to 59 min.", "r²SCAN single point, 2 runs (34 atoms, spin-polarised): 8 s (300 k-points) and 12 s (325 k-points) on one H100 GPU.", "r²SCAN single point (68 atoms, 30 k-points, spin-polarised, cell with vacuum): 21 min on 32 vCPUs (Intel Xeon).", "r²SCAN relaxation in a fixed cell, with its SCF unconverged (68 atoms, 9 k-points, spin-polarised, cell with vacuum, 4 steps): 58 min on 16 vCPUs (AMD EPYC).", "r²SCAN relaxation in a fixed cell (68 atoms, 9 k-points, spin-polarised, cell with vacuum, 12 steps): 9.6 h on 32 vCPUs (Intel Xeon).", "Together these used 381 vCPU-hours and 21 s of an H100.", "These runs were for 5 cuts of its faces together."]}}